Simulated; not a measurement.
{"formula": "Sr2NiO3F", "space_group": "I4mm", "property": "magnetic ordering temperature, exchange couplings and magnons", "method": {"name": "r²SCAN linear response, with a classical Monte Carlo", "program": "The DFT code and UppASD 6.0.2"}, "notes": ["These values belong to the calculated collinear order, which may well not be the real one, and another order would have others.", "The spins are turned slightly, with all the electrons free to relax, and the energy is mapped on E = −Σ J e·e over pairs of unit vectors, so a positive J favours parallel spins.", "The response leaves out the U with which the crystal was relaxed.", "The model leaves out anisotropy, which can hold a collinear order against a small gain.", "The Curie–Weiss temperature is much rougher than an ordering temperature, and can have the wrong sign where couplings compete.", "A coupling's neighbours are the number of such pairs that an atom of its first site has, on average.", "The remaining notes are on the crystal's structure and ground state.", "r²SCAN+U can choose the wrong magnetic order, or give one to a crystal that really has none."], "caution": "Some of these results are doubtful; see the notes after them.", "values": {"curie_temperature_K": null, "mean_field_temperature_K": 260, "curie_weiss_temperature_K": 259, "model_keeps_the_order": false, "magnon_bandwidth_meV": null, "mean_spins_with_what_they_induce_μB": {"Ni": 1.0}, "chief_couplings": [{"pair": "Ni–Ni", "distance_Å": 3.77, "neighbours": 4, "J_meV": 12.5}, {"pair": "Ni–Ni", "distance_Å": 5.34, "neighbours": 4, "J_meV": 0.7}, {"pair": "Ni–Ni", "distance_Å": 7.03, "neighbours": 8, "J_meV": -0.06}, {"pair": "Ni–Ni", "distance_Å": 7.55, "neighbours": 4, "J_meV": 3.7}, {"pair": "Ni–Ni", "distance_Å": 11.32, "neighbours": 4, "J_meV": 0.7}]}, "structure": {"cell": {"a": 3.774, "c": 13.013}, "sites": [["Sr", "2a", 0, 0, 0], ["Sr", "2a", 0, 0, 0.2741], ["Ni", "2a", 0, 0, 0.6194], ["O", "2a", 0, 0, 0.4674], ["O", "4b", 0, 0.5, 0.1408], ["F", "2a", 0, 0, 0.8106]], "relaxed_in": "r²SCAN+U (U = 2.4 eV on Ni)", "starting_structure": "a calculated one from the Materials Project"}, "ground_state": {"method": "r²SCAN+U", "program": "dft", "energy_above_hull_meV_per_atom": 36, "magnetic_order": "ferromagnetic", "kind_of_order_is_decided_in_this_method": false}, "notes_on_the_results": {"notes": ["An oxide or a halide without a gap is often a false metal, whose couplings can be far from the real crystal's.", "In this calculation it is a metal.", "All of one atom's couplings add up to: Ni +66.8 meV. The model fades them out between 12 and 24 Å, and each sum is of the faded ones, though the chief couplings are given whole.", "Cooled in UppASD, the model ends in another collinear order, 0.12 meV per spin below this order. That gain is 0.4% of the cooled state's energy. In that state the Ni–Ni pairs at 7.03 Å that are parallel in this order have a mean cosine of −1.00, and the Ni–Ni pairs at 8.83 Å that are parallel in this order have a mean cosine of −1.00.", "In a classical Monte Carlo (UppASD) the cooled state orders at 145 K, against 260 K in mean field. Since that state isn't the collinear order that was calculated, only the mean-field figure, which is nearly the same for both, is given as a value. In one direction its order has next to no stiffness, since its layers or chains are hardly coupled or since couplings cancel, and a lone layer or chain of such spins never quite orders. So the Monte Carlo's figure is only an estimate: the temperature at which the order spreads across the finite sample that was simulated, or across one of its layers. Whether and where the real crystal orders would depend on its anisotropy and on quantum fluctuations, which are left out.", "The response is on a k-mesh of 1,125 points, with a smearing of 0.1 eV.", "A metal's distant couplings converge slowly. In our test on 142 metals of up to 16 atoms, by the force theorem, a k-mesh 1.5 times as fine, with the couplings faded out by 36 Å, changed the mean-field temperature by a median 1%. It changed those stiffnesses and magnon speeds that we would give as values by a median 3%, and one in ten by over 14%, and it reversed the order's stability against small turns in 9 of the metals.", "The remaining notes are on the crystal's structure and ground state.", "The magnetic order is undecided, since the lowest states are too close to rank with confidence.", "The Ni ions lie on a symmetry axis and, by a rough count from the net moment, may have their d level partly filled. Uniform strains that split it led to no clearly lower state, but no run started from a Jahn–Teller distortion that alternates from ion to ion. So r²SCAN+U could have missed a gap that needs such a distortion, or an order of the orbitals or charges.", "The crystal comes out as a metal with its U, which suits insulators: a U favours moments, and an order of charges or orbitals that would open a gap can be missed."]}, "run_times": {"this_property": ["r²SCAN single point (7 atoms, 147 k-points, spin-polarised, light settings): 12 s on 4 vCPUs (AMD EPYC).", "r²SCAN single point with exchange couplings (7 atoms, 1,125 k-points, spin-polarised): 7.5 min on 4 vCPUs (Intel Xeon).", "UppASD, classical Heisenberg Monte Carlo temperature scan with the model's ground state (1 spin and 317 couplings per cell, supercells of some thousands of spins): 12 min on 2 vCPUs (AMD EPYC).", "Together these used 55 vCPU-minutes."]}}